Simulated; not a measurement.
{"material": "amorphous SiO₂", "defect": "Zr in place of Si", "method": "These results are calculated by density functional theory, in the hybrid HSE06 unless a key names another functional. The film is modelled by 6 periodic cells, with no surface, which were chosen from 12 for a low energy, a wide gap and few dangling bonds. First the learned potential PET-MAD-S 1.6 quenched them from the melt at about 80 K/ps, with springs to keep hot anions from pairing. r²SCAN then aged each by keeping whichever of over 100 local disturbances lowered it, and r²SCAN+rVV10 relaxed it to zero stress. Plain r²SCAN then relaxed its atoms once more. Each site is a random Si atom of a cell. The film only relaxes about the defect, and isn't melted or annealed with it, so an impurity that was there during growth may be bonded otherwise. Our plane-wave PAW DFT code relaxed each charge at fixed volume and spin, first in r²SCAN (500 eV) from distorted starts and from the neighbouring charges' structures, and then in HSE06 (450 eV) from the best of those, at the k-point (¼, ¼, ¼), with Γ too for the band edges. Spin–orbit coupling and zero-point motion are left out. Charged cells have Kumagai and Oba's correction, and vertical levels that of Gake et al., both in our own code, with the film's dielectric constants from perturbation theory in r²SCAN, at Γ in one to three of its cells.", "known_error": "In our tests, mostly on vacancies, H and main-group guests in oxides and nitrides, a site's thermodynamic level in HSE06 moved by 0.05 eV in VASP at the same structures (root mean square), by 0.2 in a cell four times as large, and by 0.2 with 60% more starts, which moved a mean of six sites by 0.1. Most hardly moved, and a few by 1 eV or more. Those starts moved HSE06's vertical levels by 0.4 eV, and formation energies in both HSE06 and r²SCAN by 0.2, apart from two sites in Si₃N₄. Where we compared them, HSE06's gaps of such cells lay from about 1.5 eV under measured ones (SiO₂ and AlN) to about 1 over (Nb₂O₅), so whether a level near an edge is in a real film's gap isn't settled.", "check_against_measurements": "In HSE06, eleven vertical levels in amorphous oxides were 0.9 eV from measured absorption, photoemission and detrapping energies (root mean square), which misses our bar of 0.6, though an absorption also has the attraction that these leave out. The error in a change was 1.2 eV, against 2.1 for predicting none. HSE06's thermodynamic levels in two silicate glasses failed against redox potentials in melts: under 80% of pairs were in order, and changes were worse than predicting none. A melt compensates each charge and these cells don't, and the errors follow the defect's charge, by about 1 eV for each unit.", "warnings": ["Some of these results are doubtful; see the notes after them."], "definitions": "A level is the Fermi level at which two relaxed charges are equal in energy, whatever barrier lies between them. A vertical level keeps the atoms of its first charge, and has no attraction between electron and hole. Each method's edges are its own highest filled and lowest empty levels of the same cell with nothing added. They can be tail states, and they and the film's own traps can lie on the miscoordinated atoms that a fast quench leaves. U is the level at which a charge gains an electron less that at which it loses one. It is given only at sites where every carrier is on or beside the defect, and the spin on the Zr changes in both steps with no bond between anions made or broken, so its mean needn't be the difference of the mean levels. A carrier counts as spread if under about half of it lies in a sphere of 15 atoms' volume. So small a cell can't hold a shallow, hydrogen-like state. A state with no unpaired electron is spin-restricted. Each method has its own state of each charge, which is the lowest that it found, except that one with a spread carrier has to be 0.7 eV lower to count, and one with a carrier trapped elsewhere 0.5 eV. Charges that weren't tried can be lower, as the film itself can trap further carriers. A bond is any contact within 0.45 Å of the covalent radii's sum that no third atom bridges at over 80°. Formation energies have the Fermi level at the method's own valence edge, and exchange atoms with ω-Zr and Si. They leave out what the glass itself gained, where undoing the defect shows a gain. If the Zr held all the change, its formal valence would be the charge plus 4. An atom's spin or share is that in its Voronoi cell.", "charges_tried": ["+1", "0", "−1"], "site": "6 of 6", "place_angstrom": [11.45, 6.03, 0.0], "bonds_of_the_Si_that_was_there_in_r2scan": "O at 1.60, O at 1.61, O at 1.61, O at 1.63 Å", "the_host_cells_atoms_by_number_of_bonds_in_r2scan": {"O": {"2": 72}, "Si": {"4": 36}}, "structure_before_relaxing_made_from_the_r2scan_host": {"lattice_angstrom": [[11.895, -0.315, -0.535], [-0.315, 11.763, -0.245], [-0.535, -0.245, 11.568]], "positions_angstrom": {"O1": [7.01, 2.31, 7.44], "O2": [3.79, 7.68, 5.48], "O3": [6.27, 6.72, 5.61], "O4": [5.13, 6.77, 0.76], "O5": [3.93, 9.84, 2.13], "O6": [6.2, 2.15, 0.77], "O7": [4.77, 0.91, 2.58], "O8": [8.99, 0.63, 6.83], "O9": [10.83, 5.07, 5.82], "O10": [11.4, 1.51, 8.77], "O11": [4.18, 3.23, 3.4], "O12": [0.66, 2.2, 5.0], "O13": [10.05, 10.08, 6.47], "O14": [0.04, 6.63, 8.41], "O15": [2.13, 10.5, 0.28], "O16": [8.41, 5.44, 6.81], "O17": [2.08, 1.24, 6.97], "O18": [3.14, 10.77, 6.29], "O19": [2.69, 3.73, 0.5], "O20": [10.22, 3.77, 8.01], "O21": [8.09, 3.7, -0.16], "O22": [11.34, 9.87, 0.41], "O23": [8.19, 1.07, -0.55], "O24": [7.39, 6.51, 1.95], "O25": [7.14, 1.1, 5.07], "O26": [2.71, 5.65, 10.67], "O27": [1.07, 5.8, 0.58], "O28": [11.13, 7.71, 5.82], "O29": [10.66, 0.18, 4.89], "O30": [2.34, 1.82, 2.39], "O31": [4.39, 5.68, 4.0], "O32": [10.57, 6.44, 10.13], "O33": [2.72, 7.92, 7.86], "O34": [10.15, 0.17, 10.63], "O35": [3.76, 1.35, 0.21], "O36": [8.92, 3.07, 5.81], "O37": [5.31, 3.92, 5.64], "O38": [3.78, 5.61, 7.1], "O39": [8.96, 4.37, 2.26], "O40": [5.44, 11.28, 0.52], "O41": [9.53, -0.34, 1.28], "O42": [0.64, 4.11, 9.96], "O43": [2.88, 8.02, 0.55], "O44": [6.59, 4.36, 3.34], "O45": [10.07, 8.13, 8.19], "O46": [5.7, 10.63, 5.77], "O47": [10.46, 4.79, 0.2], "O48": [4.04, 7.93, 10.1], "O49": [5.84, 2.22, 9.77], "O50": [2.49, 10.02, 9.41], "O51": [0.55, 3.34, 7.46], "O52": [8.44, 6.0, 4.28], "O53": [2.68, 3.6, 5.96], "O54": [6.37, 9.0, 1.28], "O55": [4.45, 3.1, 7.88], "O56": [3.46, 1.0, 4.77], "O57": [0.42, 8.62, 10.13], "O58": [10.0, 2.28, 0.91], "O59": [5.52, 7.82, 3.32], "O60": [1.1, 1.72, 0.12], "O61": [11.25, 7.17, 1.14], "O62": [8.12, 10.59, 4.76], "O63": [6.15, 10.86, 3.13], "O64": [8.51, 7.96, 6.07], "O65": [1.36, 9.08, 2.39], "O66": [5.13, 0.51, 7.88], "O67": [4.7, 9.65, 8.07], "O68": [0.16, 11.23, 9.79], "O69": [-0.16, 0.5, 3.05], "O70": [0.94, 11.39, 4.85], "O71": [10.65, 9.41, 2.6], "O72": [1.41, 6.48, 6.14], "Si73": [6.69, 2.12, 11.11], "Si74": [2.58, 0.16, 5.86], "Si75": [11.22, 7.31, 8.96], "Si76": [-0.22, 8.99, 2.05], "Si77": [2.59, 9.38, 1.37], "Si78": [4.05, 4.07, 6.67], "Si79": [5.48, 10.26, 1.8], "Si80": [9.93, 8.48, 6.62], "Si81": [5.12, 0.99, 1.01], "Si82": [1.14, 10.05, 10.3], "Si83": [6.65, 11.24, 4.6], "Si84": [9.39, 3.79, 0.82], "Si85": [8.01, 1.81, 6.27], "Si86": [10.57, 10.74, 1.59], "Si87": [7.88, 6.53, 5.71], "Si88": [9.61, 0.86, 0.18], "Si89": [4.62, 10.83, 6.95], "Si90": [1.51, 4.69, 11.2], "Si91": [9.32, 11.23, 5.64], "Si92": [5.01, 7.03, 4.63], "Si93": [6.11, 7.49, 1.82], "Si94": [2.91, 6.91, 6.63], "Si95": [7.85, 5.31, 2.94], "Si96": [2.47, 2.16, 0.8], "Si97": [-0.25, 3.35, 8.85], "Si98": [0.13, 0.71, 4.62], "Si99": [1.46, 2.62, 6.36], "Si100": [9.59, 4.33, 6.61], "Si101": [5.17, 4.27, 4.07], "Si102": [5.61, 2.02, 8.21], "Si103": [-0.3, 0.79, 10.53], "Si104": [3.52, 8.88, 8.88], "Si105": [3.64, 1.73, 3.36], "Si106": [3.45, 6.96, 11.27], "Si107": [-0.07, 6.61, 6.78], "Zr108": [11.45, 6.03, 0.0]}}, "gap_in_hse06_ev": 7.48, "gap_in_r2scan_ev": 6.37, "levels": [{"charges": "+1/0", "above_valence_edge_in_hse06_ev": -0.15, "below_conduction_edge_in_hse06_ev": 7.63, "notes_on_hse06": ["Here it lies below the valence edge, so charge +1 is at best metastable.", "Here the spin changes on the atoms beside the Zr, and hardly on the Zr itself."]}, {"charges": "0/−1", "above_valence_edge_in_hse06_ev": 7.23, "below_conduction_edge_in_hse06_ev": 0.25, "above_valence_edge_in_r2scan_ev": 6.27}], "vertical_levels": [{"from_charge": "+1", "to_charge": "0", "above_valence_edge_in_hse06_ev": 1.36, "below_conduction_edge_in_hse06_ev": 6.13}, {"from_charge": "−1", "to_charge": "0", "above_valence_edge_in_hse06_ev": 5.73, "below_conduction_edge_in_hse06_ev": 1.75}], "states_in_hse06": [{"charge": "+1", "unpaired_electrons": 1, "carriers": "on or beside the defect", "correction_included_in_hse06_ev": 0.57, "bonds_of_the_added_Zr": "O at 1.89, O at 1.90, O at 1.93, O at 2.10 Å", "atoms_with_most_spin": [{"atom": "O27", "spin": 0.68, "from_the_added_atom_angstrom": 2.1, "bonds": "Si at 1.70, Zr at 2.10 Å"}, {"atom": "O43", "spin": 0.19, "from_the_added_atom_angstrom": 3.5, "bonds": "Si at 1.66, Si at 1.67 Å"}], "other_minima": [{"uncorrected_energy_over_this_in_hse06_ev": -0.13, "unpaired_electrons": 1, "carriers": "some trapped elsewhere in the film"}, {"uncorrected_energy_over_this_in_hse06_ev": 0.11, "unpaired_electrons": 1, "carriers": "some trapped elsewhere in the film"}], "unpaired_electrons_tried_in_either_method": [1], "starts": {"HSE06": 3, "r²SCAN": 9}, "largest_force_ev_per_angstrom": 0.031, "relaxed_positions_of_atoms_that_moved_over_0.15_angstrom": {"O5": [4.02, 9.54, 2.03], "O6": [6.01, 1.99, 0.74], "O7": [4.58, 0.69, 2.54], "O10": [11.36, 1.57, 8.91], "O11": [4.4, 3.09, 3.38], "O15": [2.17, 10.32, 0.29], "O19": [2.88, 3.58, 0.3], "O21": [8.0, 3.5, -0.01], "O22": [11.42, 9.83, 0.63], "O23": [8.09, 0.88, -0.44], "O26": [2.91, 5.59, 10.5], "O27": [1.61, 5.73, 0.75], "O35": [3.61, 1.12, 0.19], "O40": [5.39, 11.13, 0.5], "O41": [9.51, -0.55, 1.36], "O42": [0.57, 4.23, 10.07], "O43": [2.74, 7.79, 0.5], "O47": [10.51, 4.31, 0.18], "O51": [0.64, 3.35, 7.6], "O54": [6.52, 8.94, 1.32], "O58": [9.8, 2.02, 1.16], "O60": [0.99, 1.8, 0.25], "O61": [11.22, 7.21, 1.55], "O65": [1.46, 8.97, 2.5], "O68": [0.15, 11.29, 9.94], "O71": [10.76, 9.53, 2.87], "Si73": [6.6, 1.95, 11.17], "Si76": [-0.16, 9.02, 2.35], "Si77": [2.6, 9.2, 1.37], "Si81": [4.99, 0.79, 0.99], "Si84": [9.31, 3.53, 0.94], "Si86": [10.61, 10.74, 1.74], "Si88": [9.5, 0.68, 0.29], "Si90": [1.79, 4.59, 11.06], "Zr108": [11.48, 5.94, 0.12]}}, {"charge": "0", "unpaired_electrons": 0, "lowest_of_the_charges_tried_at_fermi_levels": "below 7.23 eV", "formation_energy_in_r2scan_ev": -0.48, "bonds_of_the_added_Zr": "O at 1.92, O at 1.92, O at 1.92, O at 1.97 Å", "unpaired_electrons_tried_in_either_method": [0], "starts": {"HSE06": 1, "r²SCAN": 7}, "largest_force_ev_per_angstrom": 0.01, "relaxed_positions_of_atoms_that_moved_over_0.15_angstrom": {"O5": [3.99, 9.67, 2.14], "O6": [6.01, 1.97, 0.73], "O7": [4.6, 0.71, 2.53], "O10": [11.29, 1.53, 8.89], "O11": [4.41, 3.1, 3.39], "O19": [2.98, 3.57, 0.2], "O21": [7.95, 3.49, 0.01], "O22": [11.36, 9.72, 0.63], "O23": [8.09, 0.87, -0.45], "O26": [2.82, 5.65, 10.56], "O27": [1.37, 5.55, 0.66], "O30": [2.38, 1.99, 2.36], "O34": [10.11, 0.15, 10.8], "O35": [3.61, 1.09, 0.16], "O40": [5.39, 11.12, 0.5], "O41": [9.48, -0.59, 1.36], "O44": [6.69, 4.35, 3.48], "O47": [10.43, 4.26, 0.14], "O58": [9.72, 2.0, 1.23], "O60": [1.01, 1.85, 0.21], "O61": [11.26, 7.15, 1.68], "O65": [1.46, 9.03, 2.54], "O68": [0.15, 11.3, 9.96], "O71": [10.75, 9.51, 2.89], "Si73": [6.59, 1.93, 11.17], "Si76": [-0.16, 8.97, 2.39], "Si81": [4.97, 0.77, 0.97], "Si84": [9.27, 3.53, 0.94], "Si88": [9.49, 0.67, 0.32], "Si90": [1.71, 4.59, 11.09], "Si103": [-0.37, 0.83, 10.66], "Zr108": [11.46, 5.88, 0.19]}}, {"charge": "−1", "unpaired_electrons": 1, "carriers": "on or beside the defect", "lowest_of_the_charges_tried_at_fermi_levels": "above 7.23 eV", "formation_energy_in_r2scan_ev": 5.79, "correction_included_in_hse06_ev": 0.31, "bonds_of_the_added_Zr": "O at 2.01, O at 2.02, O at 2.02, O at 2.02 Å", "atoms_with_most_spin": [{"atom": "Zr108", "spin": 0.64}], "unpaired_electrons_tried_in_either_method": [1], "starts": {"HSE06": 1, "r²SCAN": 8}, "largest_force_ev_per_angstrom": 0.039, "relaxed_positions_of_atoms_that_moved_over_0.15_angstrom": {"O5": [4.03, 9.74, 2.06], "O6": [6.07, 2.04, 0.77], "O7": [4.65, 0.72, 2.52], "O11": [4.44, 3.09, 3.4], "O13": [10.16, 10.11, 6.26], "O19": [3.02, 3.51, 0.07], "O21": [7.94, 3.57, -0.13], "O22": [11.43, 9.94, 0.58], "O23": [8.09, 0.93, -0.52], "O27": [1.39, 5.31, 0.96], "O29": [10.56, 0.37, 4.84], "O30": [2.43, 2.0, 2.29], "O31": [4.52, 5.58, 3.95], "O32": [10.19, 6.65, 10.05], "O35": [3.69, 1.07, 0.14], "O39": [9.06, 4.46, 2.1], "O43": [2.76, 7.95, 0.64], "O44": [6.77, 4.28, 3.41], "O45": [10.1, 8.31, 8.06], "O47": [10.47, 4.24, -0.19], "O48": [3.9, 8.03, 10.14], "O49": [5.76, 2.05, 9.78], "O50": [2.35, 10.04, 9.32], "O58": [9.72, 2.11, 1.11], "O61": [11.4, 7.31, 1.52], "O65": [1.5, 9.28, 2.56], "O69": [-0.21, 0.68, 3.05], "O70": [0.83, 11.49, 4.87], "O71": [10.76, 9.62, 2.81], "Si73": [6.59, 1.98, 11.14], "Si75": [11.07, 7.36, 8.95], "Si76": [-0.11, 9.12, 2.3], "Si80": [10.0, 8.52, 6.48], "Si81": [5.05, 0.81, 0.97], "Si84": [9.34, 3.64, 0.72], "Si88": [9.5, 0.76, 0.25], "Si90": [1.63, 4.59, 11.23], "Si96": [2.54, 2.1, 0.67], "Si98": [0.07, 0.85, 4.63], "Si101": [5.32, 4.19, 4.09]}}], "notes_on_the_results": {"warnings": ["HSE06 often shares a hole between two O in silica, as at five of our six sites of Al there, where spin resonance finds it on one."]}}